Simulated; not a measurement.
{"material": "amorphous SiO₂/largely crystalline HfO₂ with an oxide layer of 75% Ba and 25% Tb", "family": "dipole layers between amorphous silica and largely crystalline hafnia", "design": {"dopant": "Tb", "codopant": "Ba", "share": 75}, "added_cations_1e14_per_cm2": {"Ba": 5.44, "Tb": 1.81}, "method": "Learned potentials made this structure. NEP89 quenched the two films, and PET-MAD relaxed them, and then, with every mass set to 25 u, melted the middle of the stack at 5000 K, held it at 3200 K for 4.5 ps, cooled it to 1400 K in 9 ps and then to 100 K, and relaxed it. r²SCAN in our DFT code at 500 eV (PAW, Γ point, dipole correction) then relaxed it for up to 12 steps, towards 0.12 eV/Å. Atoms tagged 0 stayed where the potentials put them, and those tagged 2 moved as one body. The undoped stacks' and crystalline oxides' values were calculated beforehand in our DFT code, with the same PAW files. A threshold shift is the vacuum step of a blank, which is the same stack with a layer of HfO₂, less this stack's. The learned potential is poor for open 4f shells, so it melted Y in place of Tb, and only the DFT relaxation tells the two apart. There Tb is trivalent, with its 4f electrons held in the core, so their levels are left out of the gap.", "check_against_measurements": "This method missed its check: for six elements, differences between mean shifts were 0.32 V off, where 0.25 was allowed and predicting no change gives 0.44. That supports a large change's direction, and not its size. The other quantities are unchecked. No measured shift was compared for Ba. No measured shift was compared for Tb.", "limits": "There is no silicon channel, gate metal or fixed charge, and the layer was put at the interface by hand. The potentials have no explicit long-range electrostatics. PET-MAD's energies favour large dipoles more than r²SCAN's do, so it probably exaggerates differences between layers. The slab's free faces can set its gap. The melt's height is fixed by an assumed volume for each oxide, which the added thickness mostly repeats.", "note": "This is one small glass. Its step scatters from glass to glass by 0.6 to 1.2 V, depending on the layer, so only the mean of many is a prediction. A state's shares are as our DFT code divides it among the atoms, and another division would give other shares.", "caution": "Some of these results are doubtful; see the notes after them.", "zero_of_the_shifts": "The blank only adds HfO₂ to HfO₂, which should shift nothing, yet its vacuum step lies 0.26 ± 0.05 V from that of the stack with no layer, for an unknown cause. So the zero of these shifts is unsure by about that much, and those from the blank were mostly more negative than the measured ones.", "threshold_shift_of_all_cells_V": {"mean": -1.059, "standard_error": 0.084, "cells": 127, "mean_from_the_stack_with_no_layer": -0.798}, "r2SCAN": {"vacuum_step_hafnia_less_silica_eV": 0.431, "slab_gap_eV": 3.324, "highest_filled_state_shares": {"Si": 0.0, "O": 0.95, "Hf": 0.05, "Ba": 0.0, "Tb": 0.0}, "lowest_empty_state_shares": {"Si": 0.07, "O": 0.49, "Hf": 0.01, "Ba": 0.42, "Tb": 0.0}, "threshold_shift_V": -2.214, "largest_force_left_eV_per_angstrom": 0.127, "dopants": {"Ba": {"effective_coordination_number": 4.51, "oxygen_bond_angstrom": 2.643, "share_of_its_oxygens_on_Si": 0.62, "share_of_its_oxygens_on_Hf": 0.38}, "Tb": {"effective_coordination_number": 6.25, "oxygen_bond_angstrom": 2.286, "share_of_its_oxygens_on_Si": 0.38, "share_of_its_oxygens_on_Hf": 0.62}}, "Si_O_Si_bridges": 44, "oxygens_on_one_Si": 9, "O_O_bonds": 0}, "structure_from_the_learned_potentials": {"cell_angstrom": [10.5, 10.5, 30.0], "elements": "Si Si Si O O Si O Si O O O O O Si O Si O Si O O O Si O O Si O O O O O Si Si Si O Si Si O Si O O O O Si O Si O O O O O Si Si O O O Si Si O O O Si O O Si O O O O O O O O O O Hf O Hf Hf Hf O O Hf O O O O O O Hf Hf O Hf Hf O O Hf Hf O O Hf Hf Hf O O O Hf O Hf O Hf Hf O O O O O Hf O O Hf O O O O O O O O O O Hf O O O O O Hf O O Hf O O O Hf Ba O Ba Ba O O O Tb O Tb Ba Ba O O O Ba O", "tags": "01111111100001010101110111110010001100111110011111000000000100001001011121112222112112211221212212122121211122121112112211112121121122212122222111111111111111111", "positions_angstrom": [[6.223, 4.49, 6.72], [5.557, 4.425, 9.683], [8.136, 2.916, 10.784], [2.158, 2.584, 11.241], [7.02, 10.279, 11.01], [7.12, 2.305, 13.846], [1.112, 4.968, 9.277], [2.678, 5.46, 9.646], [8.222, 1.759, 14.893], [4.187, 0.811, 6.069], [7.568, 8.087, 6.171], [6.368, 3.982, 8.248], [7.666, 4.291, 5.972], [4.057, 9.729, 11.305], [9.73, 7.758, 7.652], [1.824, 2.379, 12.857], [4.166, 2.169, 8.263], [5.549, 10.108, 13.949], [9.373, 4.705, 7.906], [7.96, 2.458, 12.371], [0.54, 3.091, 13.519], [6.594, 4.549, 15.916], [4.89, 8.663, 6.524], [2.674, 7.077, 9.41], [7.728, 9.196, 12.013], [5.674, 5.997, 10.222], [4.867, 8.518, 10.64], [5.112, 4.547, 16.621], [3.679, 10.112, 8.363], [10.27, 10.38, 7.38], [7.469, 0.2, 9.512], [9.988, 9.17, 8.393], [6.169, 7.696, 6.98], [6.127, 0.39, 8.545], [6.004, 7.534, 10.138], [3.402, 3.634, 11.596], [9.416, 6.224, 5.622], [9.2, 7.764, 6.117], [9.634, 3.589, 10.332], [9.265, 9.308, 12.302], [2.859, 5.136, 11.252], [3.946, 4.788, 8.915], [1.715, 8.165, 10.148], [8.571, 9.499, 9.07], [10.389, 3.931, 8.919], [4.304, 9.795, 12.895], [8.134, 1.66, 9.738], [7.144, 4.123, 10.509], [2.522, 9.278, 11.059], [6.867, 9.257, 13.404], [9.216, 4.729, 6.276], [3.746, 9.859, 6.743], [6.428, 7.874, 8.603], [5.076, 3.48, 6.114], [2.205, 9.547, 6.202], [0.645, 10.102, 6.046], [0.906, 2.618, 6.377], [0.977, 9.071, 9.014], [0.717, 1.18, 5.574], [4.822, 3.441, 10.859], [3.995, 2.358, 6.643], [5.842, 6.102, 6.681], [2.51, 2.918, 6.251], [4.596, 0.791, 9.026], [4.376, 0.659, 10.612], [0.59, 2.769, 7.997], [10.373, 3.712, 5.7], [0.714, 7.431, 11.14], [10.183, 8.895, 5.351], [5.234, 9.522, 15.386], [1.745, 0.856, 13.38], [3.241, 3.272, 13.225], [9.79, 4.664, 22.827], [2.806, 8.846, 18.892], [8.033, 4.752, 19.328], [2.786, 6.132, 18.878], [1.041, 0.529, 23.12], [6.29, 8.438, 24.216], [2.786, 3.191, 24.219], [6.29, 9.911, 22.827], [4.513, 3.236, 20.728], [8.905, 2.004, 17.23], [6.289, 1.939, 22.634], [9.838, 0.91, 18.952], [2.778, 3.488, 18.761], [4.538, 1.894, 24.592], [1.039, 1.899, 24.592], [6.154, 8.805, 18.779], [6.293, 2.218, 20.556], [9.789, 3.193, 24.219], [2.791, 9.914, 22.833], [9.806, 7.398, 20.45], [6.286, 3.19, 24.218], [9.524, 3.388, 18.72], [1.039, 7.147, 24.592], [9.792, 8.442, 24.221], [4.504, 10.056, 19.436], [2.79, 1.942, 22.633], [9.763, 5.993, 18.961], [4.539, 0.527, 23.118], [4.537, 5.776, 23.112], [7.978, 10.068, 19.255], [6.292, 7.188, 22.63], [4.557, 6.078, 20.933], [8.035, 1.895, 24.59], [1.056, 9.997, 19.376], [6.187, 0.775, 19.16], [2.76, 2.233, 20.45], [8.04, 7.144, 24.586], [1.038, 5.781, 23.116], [6.282, 7.407, 20.473], [1.035, 4.341, 24.645], [6.461, 3.492, 19.008], [8.109, 3.364, 20.864], [1.068, 6.076, 20.883], [4.538, 4.336, 24.64], [9.8, 2.235, 20.526], [4.547, 8.576, 20.779], [9.795, 1.944, 22.635], [2.79, 8.44, 24.219], [2.786, 0.814, 18.961], [4.446, 0.763, 21.025], [1.132, 4.753, 16.962], [8.084, 0.79, 20.927], [8.038, 4.337, 24.641], [1.057, 8.584, 20.769], [9.792, 9.914, 22.832], [8.044, 6.034, 20.963], [0.99, 3.36, 20.51], [6.288, 4.661, 22.827], [2.798, 7.376, 20.484], [8.043, 0.211, 17.293], [4.541, 7.142, 24.585], [2.788, 7.191, 22.632], [9.8, 7.193, 22.633], [8.008, 8.524, 20.628], [8.038, 5.776, 23.114], [1.026, 0.794, 20.955], [2.786, 4.664, 22.83], [8.039, 0.526, 23.119], [4.541, 9.584, 24.644], [8.038, 9.586, 24.644], [1.042, 9.59, 24.649], [1.136, 4.857, 18.95], [9.153, 6.353, 10.327], [9.834, 8.876, 18.908], [2.782, 2.943, 16.283], [4.922, 7.35, 16.828], [7.271, 7.786, 11.191], [6.569, 3.724, 14.431], [6.441, 6.13, 18.895], [10.174, 0.965, 14.305], [10.315, 9.502, 15.041], [4.622, 4.701, 19.113], [9.908, 4.65, 15.286], [1.377, 8.7, 13.374], [7.101, 6.079, 15.682], [7.831, 3.791, 16.748], [5.916, 1.202, 13.747], [8.18, 8.654, 15.856], [0.04, 2.021, 16.201]]}, "structure_after_r2SCAN": {"cell_angstrom": [10.5, 10.5, 30.0], "elements": "Si Si Si O O Si O Si O O O O O Si O Si O Si O O O Si O O Si O O O O O Si Si Si O Si Si O Si O O O O Si O Si O O O O O Si Si O O O Si Si O O O Si O O Si O O O O O O O O O O Hf O Hf Hf Hf O O Hf O O O O O O Hf Hf O Hf Hf O O Hf Hf O O Hf Hf Hf O O O Hf O Hf O Hf Hf O O O O O Hf O O Hf O O O O O O O O O O Hf O O O O O Hf O O Hf O O O Hf Ba O Ba Ba O O O Tb O Tb Ba Ba O O O Ba O", "tags": "01111111100001010101110111110010001100111110011111000000000100001001011121112222112112211221212212122121211122121112112211112121121122212122222111111111111111111", "positions_angstrom": [[6.223, 4.49, 6.72], [5.579, 4.427, 9.69], [8.153, 2.859, 10.654], [2.25, 2.405, 10.931], [6.964, 10.302, 10.978], [7.242, 2.197, 13.624], [1.102, 4.977, 9.259], [2.661, 5.454, 9.654], [8.402, 1.659, 14.594], [4.187, 0.811, 6.069], [7.568, 8.087, 6.171], [6.368, 3.982, 8.248], [7.666, 4.291, 5.972], [4.046, 9.722, 11.247], [9.73, 7.758, 7.652], [1.78, 2.053, 12.494], [4.166, 2.169, 8.263], [5.51, 10.135, 13.942], [9.373, 4.705, 7.906], [7.968, 2.244, 12.138], [0.336, 2.604, 12.889], [6.849, 4.515, 15.489], [4.89, 8.663, 6.524], [2.623, 7.069, 9.481], [7.623, 9.244, 12.044], [5.729, 5.99, 10.244], [4.846, 8.5, 10.59], [5.361, 4.497, 16.14], [3.679, 10.112, 8.363], [10.27, 10.38, 7.38], [7.467, 0.19, 9.491], [9.988, 9.17, 8.393], [6.169, 7.696, 6.98], [6.127, 0.39, 8.545], [6.014, 7.535, 10.138], [3.37, 3.503, 11.474], [9.416, 6.224, 5.622], [9.2, 7.764, 6.117], [9.637, 3.57, 10.301], [9.137, 9.515, 12.329], [2.804, 5.025, 11.242], [3.959, 4.826, 8.929], [1.655, 8.165, 10.207], [8.571, 9.499, 9.07], [10.389, 3.931, 8.919], [4.351, 9.797, 12.809], [8.172, 1.64, 9.572], [7.165, 4.088, 10.465], [2.518, 9.244, 11.08], [6.773, 9.199, 13.439], [9.216, 4.729, 6.276], [3.746, 9.859, 6.743], [6.428, 7.874, 8.603], [5.076, 3.48, 6.114], [2.205, 9.547, 6.202], [0.645, 10.102, 6.046], [0.906, 2.618, 6.377], [0.977, 9.071, 9.014], [0.717, 1.18, 5.574], [4.844, 3.417, 10.826], [3.995, 2.358, 6.643], [5.842, 6.102, 6.681], [2.51, 2.918, 6.251], [4.596, 0.791, 9.026], [4.37, 0.662, 10.597], [0.59, 2.769, 7.997], [10.373, 3.712, 5.7], [0.658, 7.449, 11.216], [10.183, 8.895, 5.351], [4.862, 9.684, 15.312], [1.849, 0.569, 13.1], [3.08, 3.05, 13.049], [10.012, 4.491, 22.198], [3.013, 8.682, 18.269], [8.27, 4.563, 18.667], [2.978, 5.979, 18.237], [1.263, 0.356, 22.491], [6.512, 8.264, 23.588], [3.008, 3.018, 23.59], [6.512, 9.738, 22.198], [4.732, 3.058, 20.105], [9.15, 1.772, 16.691], [6.512, 1.766, 22.005], [10.048, 0.734, 18.384], [2.968, 3.323, 18.171], [4.76, 1.721, 23.963], [1.262, 1.726, 23.963], [6.422, 8.645, 18.187], [6.522, 2.057, 19.937], [10.012, 3.02, 23.59], [3.013, 9.741, 22.204], [10.035, 7.208, 19.845], [6.509, 3.016, 23.59], [9.834, 3.236, 18.122], [1.262, 6.974, 23.964], [10.015, 8.268, 23.592], [4.726, 9.896, 18.775], [3.012, 1.768, 22.005], [9.957, 5.89, 18.254], [4.762, 0.354, 22.49], [4.76, 5.602, 22.483], [8.162, 9.912, 18.682], [6.515, 7.014, 22.001], [4.78, 5.917, 20.3], [8.258, 1.721, 23.961], [1.286, 9.822, 18.771], [6.42, 0.629, 18.504], [2.984, 2.06, 19.845], [8.263, 6.971, 23.957], [1.261, 5.607, 22.487], [6.519, 7.234, 19.866], [1.258, 4.168, 24.016], [6.682, 3.319, 18.4], [8.345, 3.198, 20.224], [1.26, 5.9, 20.232], [4.76, 4.162, 24.011], [10.044, 2.086, 19.934], [4.77, 8.407, 20.107], [10.018, 1.77, 22.006], [3.013, 8.266, 23.59], [3.002, 0.67, 18.29], [4.659, 0.577, 20.37], [1.349, 4.532, 16.319], [8.284, 0.635, 20.321], [8.26, 4.164, 24.012], [1.288, 8.416, 20.16], [10.014, 9.741, 22.203], [8.292, 5.86, 20.325], [1.228, 3.202, 19.933], [6.511, 4.488, 22.198], [3.019, 7.207, 19.851], [8.385, -0.104, 16.68], [4.763, 6.969, 23.957], [3.011, 7.018, 22.003], [10.023, 7.02, 22.004], [8.248, 8.361, 20.02], [8.261, 5.603, 22.486], [1.277, 0.627, 20.332], [3.009, 4.49, 22.201], [8.262, 0.352, 22.49], [4.764, 9.411, 24.015], [8.261, 9.413, 24.016], [1.264, 9.416, 24.02], [1.343, 4.668, 18.312], [9.13, 6.323, 10.401], [10.08, 8.69, 18.305], [2.929, 2.351, 15.877], [5.23, 7.228, 16.303], [7.264, 7.824, 11.2], [6.81, 3.692, 14.031], [6.697, 5.985, 18.272], [10.185, 0.429, 13.827], [10.796, 9.084, 14.781], [4.828, 4.542, 18.481], [10.157, 4.308, 14.656], [2.173, 8.401, 13.661], [7.342, 6.032, 15.182], [8.105, 3.788, 16.314], [5.951, 1.194, 13.702], [9.033, 7.931, 16.043], [0.271, 1.714, 15.684]]}, "notes_on_the_results": {"known_limit": "Where our DFT code holds a lanthanide's 4f shell in the core, it uses pslibrary's PAW files with an added f projector. That projector was set by agreement with VASP, so a repeat in VASP isn't wholly independent. "}, "run_times": ["melt and quench of 2 cells with the learned potential PET-MAD, 64 runs (161 atoms): 2,252 to 5,806 s each on 4 vCPUs (AMD EPYC, Intel Xeon).", "r²SCAN relaxation in our DFT code, 127 runs (161 atoms): 147 to 1,047 s each on 16 vCPUs (AMD EPYC, Intel Xeon).", "HSE06 single point in our DFT code, 4 runs (161 atoms): 501 to 868 s each on 16 vCPUs (AMD EPYC, Intel Xeon)."]}